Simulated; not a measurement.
{"formula": "Ca3O2(AsO4)", "space_group": "Cmc2_1", "property": "pair of antisites", "of": {"defect": "As and Ca on each other's sites", "charge": 0}, "method": {"name": "r²SCAN supercell, relaxed in a fixed cell", "program": "dft", "known_error": "It wasn't checked against measurement; in our tests larger cells changed it by up to 0.52 eV, and may change it by more where the two atoms aren't neighbours or leave their sites."}, "notes": ["Only the neutral defect was calculated, though in a crystal with a gap a charged one may cost less.", "An element's sites are numbered in the order in which the structure lists them.", "The remaining notes are on the crystal's structure and ground state.", "Where the moments lie on non-metals, the gap in r²SCAN can be far narrower than a hybrid functional's.", "r²SCAN can choose the wrong magnetic order, or give one to a crystal that really has none."], "caution": "Some of these results are doubtful; see the notes after them.", "structure": {"cell": {"a": 9.327, "b": 11.741, "c": 5.156}, "sites": [["Ca", "4a", 0, 0.1008, 0], ["Ca", "8b", 0.195, 0.3931, 0.0358], ["As", "4a", 0, 0.3054, 0.5805], ["O", "4a", 0, 0.2943, 0.2533], ["O", "4a", 0, 0.4415, 0.692], ["O", "8b", 0.1449, 0.2423, 0.7167], ["O", "8b", 0.1625, 0.0104, 0.2698]], "relaxed_in": "r²SCAN", "starting_structure": "a calculated one from the Alexandria database"}, "values": {"energy_to_exchange_two_nearby_atoms_eV": null}, "ground_state": {"method": "r²SCAN", "program": "dft", "energy_above_hull_meV_per_atom": 72, "magnetic_order": "antiferromagnetic"}, "notes_on_the_results": {"notes": ["Those differ slightly, which adds to the error of any difference between the runs, and can by itself fail a check.", "Its energy isn't settled. The relaxation of one of its forms didn't finish, and that may lie lower than the rest. Of the 55 atoms over 5.2 Å away, it moves 4 by more than the 0.5 Å that is allowed. The largest such move is O's 0.73 Å, so the supercell may be too small for it, or the crystal unstable. The crystal itself has a lower form, into which the defect lets it relax. With both atoms back on their own sites, the supercell of 120 atoms relaxes to 20 meV per atom under the crystal, or 2.40 eV in all. There O has moved furthest, by 0.66 Å, and to within 0.1 Å the space group is P1. It changes the moments of atoms over 5.2 Å away by up to 0.4 μB, so the supercell has left the crystal's magnetic state. In a supercell of 120 atoms that repeats every 10.3 Å, the calculation gave 4.63 eV for the exchange of As–Ca1 (4.80 Å). The swap is set against the supercell relaxed without it, which lies 2.40 eV under the undistorted crystal. The cell's net moment changed by 2.00 μB. A lone swap's energy in this crystal may be very different, so nothing here counts as a value. A learned potential (PET-OMat) finds the crystal itself ready to distort, as DFT does, so DFT started from the undistorted crystal. Other minima weren't looked for, and one may be lower.", "The remaining notes are on the crystal's structure and ground state.", "In its magnetic order, a distortion strains the crystal by up to 0.4% and shifts atoms by up to 0.06 Å, which is averaged out in the structure that is given."]}, "run_times": {"this_property": ["The learned potential PET-OMat, relaxations of a supercell with an antisite pair (120 atoms, 14 defect positions): 2.0 min on 16 vCPUs (Intel Xeon).", "r²SCAN relaxation in a fixed cell, with its SCF unconverged, 4 runs (120 atoms, 6 k-points, spin-polarised): from 16 min to 45 min (2 steps) on 16 vCPUs, summing to 1.9 h.", "r²SCAN relaxation in a fixed cell, 2 runs (120 atoms, 6 k-points, spin-polarised): 3.6 h (16 steps) and 3.8 h (17 steps) on 32 vCPUs (Intel Xeon).", "r²SCAN relaxation in a fixed cell, 9 runs (120 atoms, 6 k-points, spin-polarised): from 42 min (14 steps) to 3.0 h (29 steps) on 16 vCPUs, summing to 14 h.", "r²SCAN relaxation in a fixed cell, 2 runs (120 atoms, 6 k-points, spin-polarised): 1.9 min (8 steps) and 9.3 min (37 steps) on 16 vCPUs (AMD EPYC).", "r²SCAN single point, 6 runs (spin-polarised): from 19 s (40 atoms, 36 k-points) to 3.0 min (120 atoms, 6 k-points) on 16 vCPUs, summing to 11 min.", "r²SCAN relaxation in a fixed cell, unfinished, 2 runs (120 atoms, 6 k-points, spin-polarised): 5.0 h each on 32 vCPUs (Intel Xeon).", "Together these used 813 vCPU-hours.", "Its runs, timed or not, include those on the perfect crystal."]}}